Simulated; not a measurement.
{"formula": "Y2ScInS6", "space_group": "R3", "property": "phonon spectrum", "method": {"name": "harmonic phonons by finite displacements in r²SCAN", "program": "The DFT code for the forces and phonopy 4.13 for the interpolation, with our own scripts for the force constants and sums", "known_error": "In our tests of r²SCAN on insulators without moments, the highest optical frequency at Γ, without any longitudinal shift, was typically 1.3% from the measured one (91 crystals) and the entropy at 298 K 1.2% (62), with nine in ten within about 6 and 4%, but one soft polar mode was 30% too low."}, "notes": ["The force constants are from frozen waves at 4 distinct wavevectors, on a superlattice that is at least 13 Å across.", "The LO–TO splitting is from Born charges and ε∞ found by perturbation theory with r²SCAN.", "The optical frequencies at Γ are without the shift of the longitudinal modes.", "The sums over the modes are given whether or not the crystal survives to each temperature, and leave out anharmonicity and thermal expansion.", "An instability between the calculated wavevectors could be missed, as could a weak one to a uniform strain.", "The Debye temperature is that of a Debye spectrum with the same mean frequency, and can lie far from the usual one, which rests on the sound waves.", "The dispersion's lines are in the reciprocal axes of the conventional cell, and run from Γ up to the wave that doubles the primitive cell. A point with * is interpolated, which is least sure for the lowest branches, and can make a real mode imaginary. At ζ = 0 the longitudinal modes have their shift for that direction.", "Wavevectors q are in the reciprocal axes of the conventional cell.", "The remaining notes are on the crystal's structure and ground state.", "The gap in r²SCAN is typically 20 to 30% too narrow, by our tests."], "structure": {"cell": {"a": 6.731, "c": 17.961}, "sites": [["Y", "3a", 0, 0, 0], ["Y", "3a", 0, 0, 0.4954], ["Sc", "3a", 0, 0, 0.6978], ["In", "3a", 0, 0, 0.2024], ["S", "9b", 0.0415, 0.348, 0.7683], ["S", "9b", 0.0427, 0.684, 0.2684]], "relaxed_in": "r²SCAN", "starting_structure": "a calculated one from the Alexandria database"}, "values": {"has_imaginary_modes": false, "highest_frequency_cm-1": 363, "optical_frequencies_at_gamma_cm-1": [83, 101, 101, 113, 124, 124, 142, 142, 151, 178, 178, 199, 199, 201, 226, 231, 231, 249, 249, 254, 275, 275, 280, 306, 311, 311, 332], "highest_longitudinal_frequency_at_gamma_cm-1": 363, "frequencies_at_zone_boundary_cm-1": {"q = (0, 1/2, 1)": [55, 67, 76, 79, 84, 89, 100, 110, 121, 150, 161, 167, 173, 181, 190, 200, 215, 225, 228, 245, 252, 255, 266, 274, 280, 292, 306, 322, 322, 337], "q = (1/2, 0, 1/2)": [60, 61, 64, 70, 83, 95, 127, 132, 139, 147, 153, 163, 176, 186, 190, 194, 197, 211, 228, 237, 246, 255, 259, 269, 283, 285, 320, 322, 334, 348], "q = (0, 0, 3/2)": [65, 65, 73, 77, 77, 90, 128, 136, 136, 155, 155, 167, 175, 175, 189, 201, 201, 211, 227, 227, 239, 239, 288, 290, 290, 297, 300, 300, 337, 360]}, "dispersion_cm-1": {"(ζ, 0, 0)": {"ζ = 0": [0, 0, 0, 83, 101, 102, 113, 124, 127, 142, 145, 151, 178, 183, 199, 201, 207, 226, 231, 232, 249, 254, 272, 275, 280, 306, 311, 311, 332, 363], "ζ = 3/4*": [54, 59, 73, 79, 91, 99, 104, 121, 139, 148, 156, 167, 174, 182, 188, 199, 209, 217, 227, 235, 239, 256, 273, 278, 286, 290, 310, 313, 336, 348], "ζ = 3/2": [55, 67, 76, 79, 84, 89, 100, 110, 121, 150, 161, 167, 173, 181, 190, 200, 215, 225, 228, 245, 252, 255, 266, 274, 280, 292, 306, 322, 322, 337]}, "(ζ, ζ, 0)": {"ζ = 0": [0, 0, 0, 83, 101, 102, 113, 124, 127, 142, 145, 151, 178, 183, 199, 201, 207, 226, 231, 232, 249, 254, 272, 275, 280, 306, 311, 311, 332, 363], "ζ = 1/3*": [58, 65, 70, 76, 78, 96, 102, 119, 134, 150, 162, 168, 173, 186, 191, 195, 208, 215, 226, 241, 251, 256, 261, 271, 277, 285, 315, 325, 331, 339], "ζ = 1/2": [55, 67, 76, 79, 84, 89, 100, 110, 121, 150, 161, 167, 173, 181, 190, 200, 215, 225, 228, 245, 252, 255, 266, 274, 280, 292, 306, 322, 322, 337]}, "(0, 0, ζ)": {"ζ = 0": [0, 0, 0, 86, 101, 101, 113, 124, 124, 142, 142, 178, 178, 179, 199, 199, 206, 227, 231, 231, 249, 249, 275, 275, 277, 305, 311, 311, 332, 360], "ζ = 3/4*": [40, 41, 68, 85, 87, 99, 110, 121, 135, 147, 151, 175, 176, 177, 198, 199, 203, 219, 228, 230, 243, 246, 281, 281, 282, 302, 306, 309, 335, 360], "ζ = 3/2": [65, 65, 73, 77, 77, 90, 128, 136, 136, 155, 155, 167, 175, 175, 189, 201, 201, 211, 227, 227, 239, 239, 288, 290, 290, 297, 300, 300, 337, 360]}}, "density_of_states": {"bin_width_cm-1": 20, "percent_of_modes": [0, 1, 4, 8, 7, 5, 5, 6, 8, 8, 7, 7, 8, 7, 6, 5, 6, 2, 0]}, "mean_frequency_cm-1": 194, "mean_frequency_by_element_cm-1": {"Y": 140, "Sc": 201, "In": 110, "S": 226}, "debye_temperature_of_the_mean_frequency_K": 373, "widest_gap_cm-1": 0, "zero_point_energy_meV_per_atom": 36.1, "vibrational_free_energy_meV_per_atom": {"50 K": 36, "100 K": 32, "200 K": 16, "298 K": -11, "600 K": -136, "1000 K": -361}, "vibrational_entropy_J_per_K_mol_atoms": {"50 K": 3.0, "100 K": 9.7, "200 K": 22.0, "298 K": 30.7, "600 K": 47.4, "1000 K": 60.0}, "isochoric_heat_capacity_J_per_K_mol_atoms": {"50 K": 5.9, "100 K": 13.9, "200 K": 20.8, "298 K": 22.9, "600 K": 24.4, "1000 K": 24.8}, "isochoric_specific_heat_at_298_K_J_per_g_K": 0.433, "mean_on_site_force_constant_N_per_m": {"Y": 130, "Sc": 120, "In": 105, "S": 107}, "rms_displacement_along_one_axis_at_298_K_Å": {"Y": 0.098, "Sc": 0.094, "In": 0.102, "S": 0.1}, "rms_displacement_along_one_axis_at_0_K_Å": {"Y": 0.042, "Sc": 0.048, "In": 0.041, "S": 0.053}, "rms_displacement_by_axis_at_298_K_Å": {"Y": {"c": 0.102, "perpendicular to c": 0.096}, "Sc": {"c": 0.096, "perpendicular to c": 0.093}, "In": {"c": 0.107, "perpendicular to c": 0.099}, "S": {"c": 0.105, "perpendicular to c": 0.098}}}, "ground_state": {"method": "r²SCAN", "program": "dft", "energy_above_hull_meV_per_atom": 52, "magnetic_order": "none"}, "notes_on_the_results": {"notes": ["The zone's boundary is listed only where a wave doubles the cell. The softest mode there has 37% of its kinetic energy on In, 32% on Y and 28% on S. In moves furthest.", "The spectrum has no gap wider than 6 cm⁻¹."]}, "run_times": {"this_property": ["r²SCAN single point, 21 runs (10 atoms, 128 k-points): 17 to 33 s each on 4 vCPUs (AMD EPYC), summing to 10 min.", "r²SCAN single point, 72 runs (20 atoms, 64 k-points): 9 to 20 s each on 16 vCPUs (AMD EPYC), summing to 20 min.", "r²SCAN DFPT permittivity and Born charges with their ground state (10 atoms, 4×4×4 k-mesh, further k-points of its own for the field's response): 7 s on 16 vCPUs (AMD EPYC).", "phonopy, phonon spectrum and thermal properties from given force constants (10 atoms): 4 s on 4 vCPUs (AMD EPYC).", "phonopy, phonon density of states from given force constants (10 atoms): 3 s on 4 vCPUs (AMD EPYC).", "phonopy, phonon dispersion from given force constants (10 atoms): 2 s on 4 vCPUs (AMD EPYC).", "Together these used 5.9 vCPU-hours."]}}